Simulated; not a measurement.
{"material": "amorphous Sm₀.₉Ga₀.₁O₁.₅ on GaN", "family": "amorphous insulators on GaN and silicon carbide", "design": {"channel": "GaN", "host": "Sm", "guest": "Ga", "share": 0.1, "nitrogen": 0}, "what": "one periodic stack of amorphous Sm₀.₉Ga₀.₁O₁.₅ and GaN(0001), with two interfaces", "formula": "Ga124Sm36H18N120O69", "method": "Quenched from the melt with the learned potential PET-MAD, and partly relaxed in r²SCAN (our DFT code) with the channel's inner planes held. The barriers use this stack's line-up, HSE06 edges for the channel, and dielectric-dependent PBE0 edges for the vibrating glass. The channel is two mirrored halves, whose backs are capped with hydrogen and face each other across a gap.", "check_against_measurements": {"summary": "Barriers for holes were compared with 18 photoemission values from three groups, mostly of simple oxides on GaN. A change of insulator within one group's values was 0.63 eV off, against 1.03 eV for predicting no change, but among the metal oxides alone it was hardly better than predicting no change. Barriers for electrons failed the same check (1.6 eV off, no better than no change), and oxynitrides, the interface's own dipole and the other properties are unchecked.", "properties": {"barrier for holes": {"bar": "missed, with an error in a change of 0.63 eV, where 0.5 was allowed and predicting no change gives 1.03", "least_change_taken_as_resolved": "0.65 eV"}}, "failed": {"barrier for electrons": "an error in a change of 1.63 eV, against a bar of 0.50 and 1.60 for predicting no change"}}, "known_limit": "Against 12 measured cases on GaN and SiC, ten of this method's conduction edges were within about 0.8 eV, as often high as low. MgO's was about 3 eV too low, and that of an oxide of Al and Ti 1.5 eV too high. So a change in the barrier for electrons between insulators was no better than predicting none. Where our DFT code holds a lanthanide's 4f shell in the core, it uses pslibrary's PAW files with an added f projector. That projector was set by agreement with VASP, so a repeat in VASP isn't wholly independent.", "caveats": ["The learned potential treated Sm as Y. DFT has Sm with its 4f shell in the core, so the edges leave out any 4f levels.", "By our own rule, a cell is partly crystallised if its cations' strongest Bragg peak is over half a perfect crystal's. Glassy ones have 0.15 to 0.4 of it, and some lie between.", "The hybrid's gaps of these glasses can miss those of real films by about 2 eV either way. Silica's is 9.9 eV against a measured 8.9 (Afanas'ev and Stesmans, 2000), and MgO's barriers on GaN are 2.3 eV for holes and 0.1 for electrons, against a measured 1.2 and 2.8 (Supardan and colleagues, 2019)."], "quench_ps": 13.8, "partly_crystallised": false, "strongest_bragg_peak_of_the_cations": 0.278, "barriers_ev": {"electrons": 1.358, "holes": 0.789}, "r2scan_gap_at_one_k_point_ev": 2.194, "largest_force_left_ev_angstrom": 0.28, "structure_from_learned_potential": {"lattice_angstrom": [[9.567, 5.524, 0.0], [-9.567, 5.524, 0.0], [0.0, 0.0, 46.432]], "sites_fractional": [["Ga", 0.005, 0.5041, 0.6049], ["Ga", 0.1682, 0.8345, 0.6067], ["Ga", 0.9982, 0.0054, 0.6051], ["Ga", 0.1689, 0.3325, 0.6058], ["Ga", 0.3352, 0.6642, 0.6046], ["Ga", 0.3414, 0.1632, 0.6048], ["Ga", 0.4985, 0.4946, 0.6061], ["Ga", 0.6639, 0.8257, 0.6033], ["Ga", 0.5072, 0.0007, 0.6043], ["Ga", 0.6721, 0.3412, 0.6052], ["Ga", 0.8347, 0.6692, 0.6064], ["Ga", 0.8348, 0.1685, 0.5955], ["N", 0.1699, 0.6694, 0.5909], ["N", 0.3372, 0.9961, 0.5908], ["N", 0.1715, 0.1667, 0.5917], ["N", 0.3335, 0.4977, 0.5907], ["N", 0.5004, 0.8318, 0.5901], ["N", 0.5036, 0.3324, 0.5904], ["N", 0.6665, 0.6603, 0.5906], ["N", 0.8298, 0.9985, 0.5893], ["N", 0.6687, 0.1717, 0.5901], ["N", 0.8389, 0.5049, 0.5909], ["N", 0.0016, 0.8373, 0.592], ["N", 0.0038, 0.3353, 0.5904], ["Ga", 0.1677, 0.6681, 0.549], ["Ga", 0.333, 0.999, 0.5488], ["Ga", 0.1677, 0.1668, 0.5492], ["Ga", 0.334, 0.5, 0.5489], ["Ga", 0.4995, 0.8328, 0.5484], ["Ga", 0.5002, 0.3336, 0.5487], ["Ga", 0.6666, 0.6646, 0.5488], ["Ga", 0.833, 0.9976, 0.5471], ["Ga", 0.6645, 0.1674, 0.5474], ["Ga", 0.8341, 0.5012, 0.549], ["Ga", 0.0003, 0.8333, 0.5495], ["Ga", 0.0033, 0.3363, 0.5476], ["N", 0.0, 0.5, 0.5346], ["N", 0.1667, 0.8333, 0.5346], ["N", 0.0, 0.0, 0.5346], ["N", 0.1667, 0.3333, 0.5346], ["N", 0.3333, 0.6667, 0.5346], ["N", 0.3333, 0.1667, 0.5346], ["N", 0.5, 0.5, 0.5346], ["N", 0.6667, 0.8333, 0.5346], ["N", 0.5, 0.0, 0.5346], ["N", 0.6667, 0.3333, 0.5346], ["N", 0.8333, 0.6667, 0.5346], ["N", 0.8333, 0.1667, 0.5346], ["Ga", 0.0, 0.5, 0.4924], ["Ga", 0.1667, 0.8333, 0.4924], ["Ga", 0.0, 0.0, 0.4924], ["Ga", 0.1667, 0.3333, 0.4924], ["Ga", 0.3333, 0.6667, 0.4924], ["Ga", 0.3333, 0.1667, 0.4924], ["Ga", 0.5, 0.5, 0.4924], ["Ga", 0.6667, 0.8333, 0.4924], ["Ga", 0.5, 0.0, 0.4924], ["Ga", 0.6667, 0.3333, 0.4924], ["Ga", 0.8333, 0.6667, 0.4924], ["Ga", 0.8333, 0.1667, 0.4924], ["N", 0.1667, 0.6667, 0.4786], ["N", 0.3333, 1.0, 0.4786], ["N", 0.1667, 0.1667, 0.4786], ["N", 0.3333, 0.5, 0.4786], ["N", 0.5, 0.8333, 0.4786], ["N", 0.5, 0.3333, 0.4786], ["N", 0.6667, 0.6667, 0.4786], ["N", 0.8333, 1.0, 0.4786], ["N", 0.6667, 0.1667, 0.4786], ["N", 0.8333, 0.5, 0.4786], ["N", 0.0, 0.8333, 0.4786], ["N", 1.0, 0.3333, 0.4786], ["Ga", 0.1667, 0.6667, 0.4365], ["Ga", 0.3333, 1.0, 0.4365], ["Ga", 0.1667, 0.1667, 0.4365], ["Ga", 0.3333, 0.5, 0.4365], ["Ga", 0.5, 0.8333, 0.4365], ["Ga", 0.5, 0.3333, 0.4365], ["Ga", 0.6667, 0.6667, 0.4365], ["Ga", 0.8333, 1.0, 0.4365], ["Ga", 0.6667, 0.1667, 0.4365], ["Ga", 0.8333, 0.5, 0.4365], ["Ga", 0.0, 0.8333, 0.4365], ["Ga", 1.0, 0.3333, 0.4365], ["N", 0.0, 0.5, 0.4227], ["N", 0.1667, 0.8333, 0.4227], ["N", 0.0, 0.0, 0.4227], ["N", 0.1667, 0.3333, 0.4227], ["N", 0.3333, 0.6667, 0.4227], ["N", 0.3333, 0.1667, 0.4227], ["N", 0.5, 0.5, 0.4227], ["N", 0.6667, 0.8333, 0.4227], ["N", 0.5, 0.0, 0.4227], ["N", 0.6667, 0.3333, 0.4227], ["N", 0.8333, 0.6667, 0.4227], ["N", 0.8333, 0.1667, 0.4227], ["Ga", 0.0, 0.5, 0.3805], ["Ga", 0.1667, 0.8333, 0.3805], ["Ga", 0.0, 0.0, 0.3805], ["Ga", 0.1667, 0.3333, 0.3805], ["Ga", 0.3333, 0.6667, 0.3805], ["Ga", 0.3333, 0.1667, 0.3805], ["Ga", 0.5, 0.5, 0.3805], ["Ga", 0.6667, 0.8333, 0.3805], ["Ga", 0.5, 0.0, 0.3805], ["Ga", 0.6667, 0.3333, 0.3805], ["Ga", 0.8333, 0.6667, 0.3805], ["Ga", 0.8333, 0.1667, 0.3805], ["N", 0.1667, 0.6667, 0.3667], ["N", 0.3333, 1.0, 0.3667], ["N", 0.1667, 0.1667, 0.3667], ["N", 0.3333, 0.5, 0.3667], ["N", 0.5, 0.8333, 0.3667], ["N", 0.5, 0.3333, 0.3667], ["N", 0.6667, 0.6667, 0.3667], ["N", 0.8333, 1.0, 0.3667], ["N", 0.6667, 0.1667, 0.3667], ["N", 0.8333, 0.5, 0.3667], ["N", 0.0, 0.8333, 0.3667], ["N", 1.0, 0.3333, 0.3667], ["H", 0.3333, 1.0, 0.3448], ["H", 0.1667, 0.1667, 0.3448], ["H", 0.3333, 0.5, 0.3448], ["H", 0.5, 0.8333, 0.3448], ["H", 0.6667, 0.6667, 0.3448], ["H", 0.6667, 0.1667, 0.3448], ["H", 0.8333, 0.5, 0.3448], ["H", 0.0, 0.8333, 0.3448], ["H", 1.0, 0.3333, 0.3448], ["Ga", 0.0045, 0.5019, 0.9994], ["Ga", 0.1649, 0.8293, 1.0], ["Ga", 0.997, 0.9982, 0.9981], ["Ga", 0.1671, 0.3325, 0.0072], ["Ga", 0.3329, 0.6643, 0.0], ["Ga", 0.3387, 0.1672, 0.9954], ["Ga", 0.4972, 0.4947, 0.9944], ["Ga", 0.6655, 0.8369, 0.9978], ["Ga", 0.4902, 0.0088, 0.0038], ["Ga", 0.6714, 0.3329, 0.9984], ["Ga", 0.8307, 0.664, 0.0065], ["Ga", 0.832, 0.1647, 0.999], ["N", 0.1681, 0.666, 0.0146], ["N", 0.319, 0.9996, 0.0156], ["N", 0.1668, 0.1639, 0.0127], ["N", 0.3375, 0.4977, 0.014], ["N", 0.4982, 0.8372, 0.0131], ["N", 0.502, 0.3335, 0.0115], ["N", 0.6614, 0.6647, 0.0116], ["N", 0.8329, 0.9988, 0.0133], ["N", 0.6707, 0.1698, 0.0149], ["N", 0.837, 0.5005, 0.0144], ["N", 0.9975, 0.8325, 0.0136], ["N", 0.9984, 0.3312, 0.014], ["Ga", 0.1671, 0.6669, 0.0559], ["Ga", 0.331, 0.0005, 0.0565], ["Ga", 0.1675, 0.1641, 0.0556], ["Ga", 0.336, 0.5013, 0.0563], ["Ga", 0.5001, 0.8341, 0.0554], ["Ga", 0.4998, 0.333, 0.0541], ["Ga", 0.6637, 0.6662, 0.0554], ["Ga", 0.8333, 0.9999, 0.0552], ["Ga", 0.668, 0.1678, 0.0562], ["Ga", 0.8335, 0.4983, 0.0565], ["Ga", 0.0015, 0.8348, 0.0562], ["Ga", 0.9981, 0.3328, 0.0565], ["N", 0.0, 0.5, 0.0697], ["N", 0.1667, 0.8333, 0.0697], ["N", 0.0, 0.0, 0.0697], ["N", 0.1667, 0.3333, 0.0697], ["N", 0.3333, 0.6667, 0.0697], ["N", 0.3333, 0.1667, 0.0697], ["N", 0.5, 0.5, 0.0697], ["N", 0.6667, 0.8333, 0.0697], ["N", 0.5, 0.0, 0.0697], ["N", 0.6667, 0.3333, 0.0697], ["N", 0.8333, 0.6667, 0.0697], ["N", 0.8333, 0.1667, 0.0697], ["Ga", 0.0, 0.5, 0.1119], ["Ga", 0.1667, 0.8333, 0.1119], ["Ga", 0.0, 0.0, 0.1119], ["Ga", 0.1667, 0.3333, 0.1119], ["Ga", 0.3333, 0.6667, 0.1119], ["Ga", 0.3333, 0.1667, 0.1119], ["Ga", 0.5, 0.5, 0.1119], ["Ga", 0.6667, 0.8333, 0.1119], ["Ga", 0.5, 0.0, 0.1119], ["Ga", 0.6667, 0.3333, 0.1119], ["Ga", 0.8333, 0.6667, 0.1119], ["Ga", 0.8333, 0.1667, 0.1119], ["N", 0.1667, 0.6667, 0.1257], ["N", 0.3333, 1.0, 0.1257], ["N", 0.1667, 0.1667, 0.1257], ["N", 0.3333, 0.5, 0.1257], ["N", 0.5, 0.8333, 0.1257], ["N", 0.5, 0.3333, 0.1257], ["N", 0.6667, 0.6667, 0.1257], ["N", 0.8333, 1.0, 0.1257], ["N", 0.6667, 0.1667, 0.1257], ["N", 0.8333, 0.5, 0.1257], ["N", 0.0, 0.8333, 0.1257], ["N", 1.0, 0.3333, 0.1257], ["Ga", 0.1667, 0.6667, 0.1678], ["Ga", 0.3333, 1.0, 0.1678], ["Ga", 0.1667, 0.1667, 0.1678], ["Ga", 0.3333, 0.5, 0.1678], ["Ga", 0.5, 0.8333, 0.1678], ["Ga", 0.5, 0.3333, 0.1678], ["Ga", 0.6667, 0.6667, 0.1678], ["Ga", 0.8333, 1.0, 0.1678], ["Ga", 0.6667, 0.1667, 0.1678], ["Ga", 0.8333, 0.5, 0.1678], ["Ga", 0.0, 0.8333, 0.1678], ["Ga", 1.0, 0.3333, 0.1678], ["N", 0.0, 0.5, 0.1816], ["N", 0.1667, 0.8333, 0.1816], ["N", 0.0, 0.0, 0.1816], ["N", 0.1667, 0.3333, 0.1816], ["N", 0.3333, 0.6667, 0.1816], ["N", 0.3333, 0.1667, 0.1816], ["N", 0.5, 0.5, 0.1816], ["N", 0.6667, 0.8333, 0.1816], ["N", 0.5, 0.0, 0.1816], ["N", 0.6667, 0.3333, 0.1816], ["N", 0.8333, 0.6667, 0.1816], ["N", 0.8333, 0.1667, 0.1816], ["Ga", 0.0, 0.5, 0.2237], ["Ga", 0.1667, 0.8333, 0.2237], ["Ga", 0.0, 0.0, 0.2237], ["Ga", 0.1667, 0.3333, 0.2237], ["Ga", 0.3333, 0.6667, 0.2237], ["Ga", 0.3333, 0.1667, 0.2237], ["Ga", 0.5, 0.5, 0.2237], ["Ga", 0.6667, 0.8333, 0.2237], ["Ga", 0.5, 0.0, 0.2237], ["Ga", 0.6667, 0.3333, 0.2237], ["Ga", 0.8333, 0.6667, 0.2237], ["Ga", 0.8333, 0.1667, 0.2237], ["N", 0.1667, 0.6667, 0.2375], ["N", 0.3333, 1.0, 0.2375], ["N", 0.1667, 0.1667, 0.2375], ["N", 0.3333, 0.5, 0.2375], ["N", 0.5, 0.8333, 0.2375], ["N", 0.5, 0.3333, 0.2375], ["N", 0.6667, 0.6667, 0.2375], ["N", 0.8333, 1.0, 0.2375], ["N", 0.6667, 0.1667, 0.2375], ["N", 0.8333, 0.5, 0.2375], ["N", 0.0, 0.8333, 0.2375], ["N", 1.0, 0.3333, 0.2375], ["H", 0.3333, 1.0, 0.2595], ["H", 0.1667, 0.1667, 0.2595], ["H", 0.3333, 0.5, 0.2595], ["H", 0.5, 0.8333, 0.2595], ["H", 0.6667, 0.6667, 0.2595], ["H", 0.6667, 0.1667, 0.2595], ["H", 0.8333, 0.5, 0.2595], ["H", 0.0, 0.8333, 0.2595], ["H", 1.0, 0.3333, 0.2595], ["O", 0.1603, 0.8201, 0.9606], ["O", 0.5801, 0.6338, 0.8241], ["Sm", 0.1813, 0.997, 0.9357], ["Ga", 0.094, 0.6419, 0.7213], ["Sm", 0.0014, 0.8779, 0.669], ["Sm", 0.8651, 0.5142, 0.67], ["O", 0.4297, 1.0, 0.7039], ["O", 0.3917, 0.9609, 0.7698], ["Sm", 0.546, 0.4743, 0.8664], ["Sm", 0.2955, 0.0591, 0.7262], ["Sm", 0.7488, 0.9903, 0.6693], ["O", 0.3425, 0.4642, 0.6976], ["O", 0.5712, 0.6495, 0.889], ["O", 0.0089, 0.0954, 0.8059], ["O", 0.9643, 0.0164, 0.6433], ["O", 0.476, 0.077, 0.9685], ["O", 0.6152, 0.1724, 0.913], ["O", 0.4787, 0.4708, 0.6451], ["O", 0.7067, 0.9137, 0.8128], ["Sm", 0.8849, 0.5991, 0.8725], ["Sm", 0.5756, 0.195, 0.7654], ["O", 0.4209, 0.3062, 0.8228], ["O", 0.6964, 0.3558, 0.6446], ["Ga", 0.5668, 0.2578, 0.8313], ["Sm", 0.4845, 0.8903, 0.8084], ["Sm", 0.3593, 0.8447, 0.6668], ["O", 0.3, 0.3959, 0.7748], ["O", 0.3805, 0.3001, 0.891], ["O", 0.1369, 0.0584, 0.6996], ["O", 0.9997, 0.9924, 0.9588], ["O", 0.7084, 0.9684, 0.8975], ["O", 0.7075, 0.4362, 0.8397], ["Sm", 0.2444, 0.612, 0.8561], ["Sm", 0.4975, 0.6785, 0.9304], ["Sm", 0.8722, 0.3675, 0.9298], ["O", 0.5445, 0.0123, 0.6437], ["O", 0.1608, 0.9736, 0.822], ["O", 0.1726, 0.8434, 0.6469], ["Sm", 0.1816, 0.499, 0.6729], ["Ga", 0.6331, 0.7321, 0.7868], ["O", 0.6576, 0.8498, 0.9585], ["O", 0.8192, 0.1589, 0.9593], ["O", 0.0234, 0.4989, 0.9611], ["O", 0.556, 0.8315, 0.6933], ["O", 0.8043, 0.8223, 0.7666], ["Sm", 0.4885, 0.8741, 0.7334], ["Sm", 0.5991, 0.0165, 0.9445], ["O", 0.6761, 0.0781, 0.7524], ["O", 0.424, 0.8367, 0.9215], ["Sm", 0.5418, 0.32, 0.931], ["O", 0.2908, 0.4864, 0.828], ["O", 0.2675, 0.9545, 0.8954], ["O", 0.3355, 0.661, 0.6446], ["Sm", 0.8731, 0.4701, 0.8059], ["Sm", 0.4829, 0.9846, 0.885], ["O", 0.1605, 0.3302, 0.6454], ["Sm", 0.5722, 0.6454, 0.6756], ["O", 0.2642, 0.7066, 0.7044], ["O", 0.0084, 0.2769, 0.9172], ["O", 0.2681, 0.7247, 0.8118], ["Sm", 0.7926, 0.617, 0.7469], ["Sm", 0.9003, 0.0556, 0.9244], ["Sm", 0.8597, 0.2762, 0.728], ["O", 0.0182, 0.5589, 0.8419], ["Sm", 0.1923, 0.6705, 0.9334], ["O", 0.103, 0.0924, 0.9019], ["O", 0.7654, 0.3973, 0.7537], ["O", 0.9778, 0.3604, 0.7906], ["Sm", 0.8512, 0.1314, 0.7893], ["Sm", 0.2207, 0.165, 0.7915], ["O", 0.1274, 0.6395, 0.7594], ["O", 0.6458, 0.5625, 0.7117], ["O", 0.9682, 0.6997, 0.7104], ["O", 0.4508, 0.0991, 0.8497], ["Sm", 0.4451, 0.4206, 0.7342], ["O", 0.7505, 0.1863, 0.6891], ["O", 0.3252, 0.628, 0.9621], ["O", 0.8593, 0.7851, 0.8561], ["O", 0.8467, 0.6746, 0.6467], ["O", 0.9304, 0.6846, 0.7915], ["O", 0.8365, 0.8899, 0.696], ["O", 0.2762, 0.5433, 0.9015], ["Sm", 0.1996, 0.5189, 0.7867], ["O", 0.3723, 0.159, 0.6438], ["O", 0.0066, 0.5724, 0.9049], ["O", 0.4401, 0.2587, 0.7023], ["O", 0.5852, 0.5438, 0.7727], ["Sm", 0.2463, 0.0875, 0.8657], ["O", 0.3957, 0.2229, 0.7593], ["Sm", 0.554, 0.1838, 0.6721], ["Sm", 0.2234, 0.3342, 0.9162], ["Sm", 0.3017, 0.2765, 0.6687], ["O", 0.1269, 0.9775, 0.761], ["O", 0.6915, 0.4668, 0.8981], ["Sm", 0.9576, 0.9822, 0.7339], ["O", 0.0015, 0.4651, 0.7036], ["O", 0.4954, 0.4933, 0.9544], ["O", 0.9574, 0.1654, 0.746], ["O", 0.6652, 0.2028, 0.8069], ["O", 0.0177, 0.5065, 0.6443], ["O", 0.4639, 0.823, 0.8541], ["O", 0.7127, 0.3729, 0.9605], ["Ga", 0.4381, 0.4726, 0.8051], ["Sm", 0.1675, 0.8204, 0.7874], ["O", 0.4841, 0.7482, 0.7728], ["Sm", 0.9249, 0.869, 0.8131], ["Sm", 0.6729, 0.8237, 0.8613], ["O", 0.6612, 0.8098, 0.6419], ["O", 0.3167, 0.1978, 0.9559]]}, "structure_after_r2scan": {"lattice_angstrom": [[9.567, 5.524, 0.0], [-9.567, 5.524, 0.0], [0.0, 0.0, 46.432]], "sites_fractional": [["Ga", 0.0031, 0.5022, 0.6034], ["Ga", 0.164, 0.8307, 0.6053], ["Ga", 0.0052, 0.0064, 0.6044], ["Ga", 0.1662, 0.3306, 0.6028], ["Ga", 0.3357, 0.6683, 0.6019], ["Ga", 0.3385, 0.1635, 0.6041], ["Ga", 0.4908, 0.493, 0.6061], ["Ga", 0.6678, 0.8339, 0.6049], ["Ga", 0.5075, 0.002, 0.6047], ["Ga", 0.6704, 0.3386, 0.6031], ["Ga", 0.8259, 0.6611, 0.6058], ["Ga", 0.8353, 0.1686, 0.5962], ["N", 0.1678, 0.6686, 0.5896], ["N", 0.336, 0.9949, 0.5909], ["N", 0.173, 0.1672, 0.5897], ["N", 0.3305, 0.4988, 0.5895], ["N", 0.5049, 0.8367, 0.5899], ["N", 0.5016, 0.3334, 0.5902], ["N", 0.6615, 0.663, 0.5914], ["N", 0.8359, 0.0012, 0.59], ["N", 0.6681, 0.169, 0.5896], ["N", 0.8372, 0.504, 0.5898], ["N", 0.9959, 0.8319, 0.5919], ["N", 0.0012, 0.3346, 0.5889], ["Ga", 0.1669, 0.6677, 0.5483], ["Ga", 0.3332, 0.9988, 0.5489], ["Ga", 0.168, 0.1667, 0.5483], ["Ga", 0.3338, 0.5, 0.5482], ["Ga", 0.5009, 0.8341, 0.5483], ["Ga", 0.4996, 0.3339, 0.5486], ["Ga", 0.6657, 0.6653, 0.5493], ["Ga", 0.8337, 0.998, 0.5477], ["Ga", 0.6647, 0.1668, 0.5474], ["Ga", 0.8341, 0.5014, 0.5484], ["Ga", 0.9992, 0.8323, 0.5494], ["Ga", 0.0021, 0.3356, 0.5471], ["N", 0.0, 0.5, 0.5346], ["N", 0.1667, 0.8333, 0.5346], ["N", 0.0, 0.0, 0.5346], ["N", 0.1667, 0.3333, 0.5346], ["N", 0.3333, 0.6667, 0.5346], ["N", 0.3333, 0.1667, 0.5346], ["N", 0.5, 0.5, 0.5346], ["N", 0.6667, 0.8333, 0.5346], ["N", 0.5, 0.0, 0.5346], ["N", 0.6667, 0.3333, 0.5346], ["N", 0.8333, 0.6667, 0.5346], ["N", 0.8333, 0.1667, 0.5346], ["Ga", 0.0, 0.5, 0.4924], ["Ga", 0.1667, 0.8333, 0.4924], ["Ga", 0.0, 0.0, 0.4924], ["Ga", 0.1667, 0.3333, 0.4924], ["Ga", 0.3333, 0.6667, 0.4924], ["Ga", 0.3333, 0.1667, 0.4924], ["Ga", 0.5, 0.5, 0.4924], ["Ga", 0.6667, 0.8333, 0.4924], ["Ga", 0.5, 0.0, 0.4924], ["Ga", 0.6667, 0.3333, 0.4924], ["Ga", 0.8333, 0.6667, 0.4924], ["Ga", 0.8333, 0.1667, 0.4924], ["N", 0.1667, 0.6667, 0.4786], ["N", 0.3333, 1.0, 0.4786], ["N", 0.1667, 0.1667, 0.4786], ["N", 0.3333, 0.5, 0.4786], ["N", 0.5, 0.8333, 0.4786], ["N", 0.5, 0.3333, 0.4786], ["N", 0.6667, 0.6667, 0.4786], ["N", 0.8333, 1.0, 0.4786], ["N", 0.6667, 0.1667, 0.4786], ["N", 0.8333, 0.5, 0.4786], ["N", 0.0, 0.8333, 0.4786], ["N", 1.0, 0.3333, 0.4786], ["Ga", 0.1667, 0.6667, 0.4365], ["Ga", 0.3333, 1.0, 0.4365], ["Ga", 0.1667, 0.1667, 0.4365], ["Ga", 0.3333, 0.5, 0.4365], ["Ga", 0.5, 0.8333, 0.4365], ["Ga", 0.5, 0.3333, 0.4365], ["Ga", 0.6667, 0.6667, 0.4365], ["Ga", 0.8333, 1.0, 0.4365], ["Ga", 0.6667, 0.1667, 0.4365], ["Ga", 0.8333, 0.5, 0.4365], ["Ga", 0.0, 0.8333, 0.4365], ["Ga", 1.0, 0.3333, 0.4365], ["N", 0.0, 0.5, 0.4227], ["N", 0.1667, 0.8333, 0.4227], ["N", 0.0, 0.0, 0.4227], ["N", 0.1667, 0.3333, 0.4227], ["N", 0.3333, 0.6667, 0.4227], ["N", 0.3333, 0.1667, 0.4227], ["N", 0.5, 0.5, 0.4227], ["N", 0.6667, 0.8333, 0.4227], ["N", 0.5, 0.0, 0.4227], ["N", 0.6667, 0.3333, 0.4227], ["N", 0.8333, 0.6667, 0.4227], ["N", 0.8333, 0.1667, 0.4227], ["Ga", 0.0, 0.5, 0.3805], ["Ga", 0.1667, 0.8333, 0.3805], ["Ga", 0.0, 0.0, 0.3805], ["Ga", 0.1667, 0.3333, 0.3805], ["Ga", 0.3333, 0.6667, 0.3805], ["Ga", 0.3333, 0.1667, 0.3805], ["Ga", 0.5, 0.5, 0.3805], ["Ga", 0.6667, 0.8333, 0.3805], ["Ga", 0.5, 0.0, 0.3805], ["Ga", 0.6667, 0.3333, 0.3805], ["Ga", 0.8333, 0.6667, 0.3805], ["Ga", 0.8333, 0.1667, 0.3805], ["N", 0.1667, 0.6667, 0.3667], ["N", 0.3333, 1.0, 0.3667], ["N", 0.1667, 0.1667, 0.3667], ["N", 0.3333, 0.5, 0.3667], ["N", 0.5, 0.8333, 0.3667], ["N", 0.5, 0.3333, 0.3667], ["N", 0.6667, 0.6667, 0.3667], ["N", 0.8333, 1.0, 0.3667], ["N", 0.6667, 0.1667, 0.3667], ["N", 0.8333, 0.5, 0.3667], ["N", 0.0, 0.8333, 0.3667], ["N", 1.0, 0.3333, 0.3667], ["H", 0.3333, 1.0, 0.3448], ["H", 0.1667, 0.1667, 0.3448], ["H", 0.3333, 0.5, 0.3448], ["H", 0.5, 0.8333, 0.3448], ["H", 0.6667, 0.6667, 0.3448], ["H", 0.6667, 0.1667, 0.3448], ["H", 0.8333, 0.5, 0.3448], ["H", 0.0, 0.8333, 0.3448], ["H", 1.0, 0.3333, 0.3448], ["Ga", 0.0055, 0.5023, 0.9981], ["Ga", 0.1632, 0.8261, 0.0011], ["Ga", 0.0015, 0.9983, 0.9992], ["Ga", 0.1704, 0.3359, 0.0069], ["Ga", 0.3352, 0.6621, 0.0001], ["Ga", 0.3379, 0.1737, 0.9967], ["Ga", 0.5039, 0.4976, 0.9965], ["Ga", 0.6709, 0.8395, 0.9991], ["Ga", 0.4819, 0.0097, 0.0037], ["Ga", 0.6755, 0.3326, 0.9999], ["Ga", 0.832, 0.6658, 0.0068], ["Ga", 0.8395, 0.1666, 0.9995], ["N", 0.1697, 0.6635, 0.0146], ["N", 0.3152, 0.0008, 0.0162], ["N", 0.1678, 0.1671, 0.0137], ["N", 0.3416, 0.4979, 0.0149], ["N", 0.4987, 0.8404, 0.0123], ["N", 0.5062, 0.3336, 0.0126], ["N", 0.6646, 0.6678, 0.0133], ["N", 0.8381, 0.0009, 0.0142], ["N", 0.6688, 0.1634, 0.0142], ["N", 0.8395, 0.5024, 0.0142], ["N", 0.9986, 0.8314, 0.0147], ["N", 0.0015, 0.3348, 0.014], ["Ga", 0.167, 0.666, 0.0558], ["Ga", 0.3304, 0.0005, 0.0569], ["Ga", 0.1674, 0.165, 0.0559], ["Ga", 0.336, 0.501, 0.0566], ["Ga", 0.4999, 0.8345, 0.055], ["Ga", 0.5001, 0.333, 0.0547], ["Ga", 0.6644, 0.6666, 0.056], ["Ga", 0.8341, 0.0002, 0.0556], ["Ga", 0.6675, 0.1664, 0.0559], ["Ga", 0.8344, 0.499, 0.0564], ["Ga", 0.0014, 0.8346, 0.0566], ["Ga", 0.9987, 0.3335, 0.0563], ["N", 0.0, 0.5, 0.0697], ["N", 0.1667, 0.8333, 0.0697], ["N", 0.0, 0.0, 0.0697], ["N", 0.1667, 0.3333, 0.0697], ["N", 0.3333, 0.6667, 0.0697], ["N", 0.3333, 0.1667, 0.0697], ["N", 0.5, 0.5, 0.0697], ["N", 0.6667, 0.8333, 0.0697], ["N", 0.5, 0.0, 0.0697], ["N", 0.6667, 0.3333, 0.0697], ["N", 0.8333, 0.6667, 0.0697], ["N", 0.8333, 0.1667, 0.0697], ["Ga", 0.0, 0.5, 0.1119], ["Ga", 0.1667, 0.8333, 0.1119], ["Ga", 0.0, 0.0, 0.1119], ["Ga", 0.1667, 0.3333, 0.1119], ["Ga", 0.3333, 0.6667, 0.1119], ["Ga", 0.3333, 0.1667, 0.1119], ["Ga", 0.5, 0.5, 0.1119], ["Ga", 0.6667, 0.8333, 0.1119], ["Ga", 0.5, 0.0, 0.1119], ["Ga", 0.6667, 0.3333, 0.1119], ["Ga", 0.8333, 0.6667, 0.1119], ["Ga", 0.8333, 0.1667, 0.1119], ["N", 0.1667, 0.6667, 0.1257], ["N", 0.3333, 1.0, 0.1257], ["N", 0.1667, 0.1667, 0.1257], ["N", 0.3333, 0.5, 0.1257], ["N", 0.5, 0.8333, 0.1257], ["N", 0.5, 0.3333, 0.1257], ["N", 0.6667, 0.6667, 0.1257], ["N", 0.8333, 1.0, 0.1257], ["N", 0.6667, 0.1667, 0.1257], ["N", 0.8333, 0.5, 0.1257], ["N", 0.0, 0.8333, 0.1257], ["N", 1.0, 0.3333, 0.1257], ["Ga", 0.1667, 0.6667, 0.1678], ["Ga", 0.3333, 1.0, 0.1678], ["Ga", 0.1667, 0.1667, 0.1678], ["Ga", 0.3333, 0.5, 0.1678], ["Ga", 0.5, 0.8333, 0.1678], ["Ga", 0.5, 0.3333, 0.1678], ["Ga", 0.6667, 0.6667, 0.1678], ["Ga", 0.8333, 1.0, 0.1678], ["Ga", 0.6667, 0.1667, 0.1678], ["Ga", 0.8333, 0.5, 0.1678], ["Ga", 0.0, 0.8333, 0.1678], ["Ga", 1.0, 0.3333, 0.1678], ["N", 0.0, 0.5, 0.1816], ["N", 0.1667, 0.8333, 0.1816], ["N", 0.0, 0.0, 0.1816], ["N", 0.1667, 0.3333, 0.1816], ["N", 0.3333, 0.6667, 0.1816], ["N", 0.3333, 0.1667, 0.1816], ["N", 0.5, 0.5, 0.1816], ["N", 0.6667, 0.8333, 0.1816], ["N", 0.5, 0.0, 0.1816], ["N", 0.6667, 0.3333, 0.1816], ["N", 0.8333, 0.6667, 0.1816], ["N", 0.8333, 0.1667, 0.1816], ["Ga", 0.0, 0.5, 0.2237], ["Ga", 0.1667, 0.8333, 0.2237], ["Ga", 0.0, 0.0, 0.2237], ["Ga", 0.1667, 0.3333, 0.2237], ["Ga", 0.3333, 0.6667, 0.2237], ["Ga", 0.3333, 0.1667, 0.2237], ["Ga", 0.5, 0.5, 0.2237], ["Ga", 0.6667, 0.8333, 0.2237], ["Ga", 0.5, 0.0, 0.2237], ["Ga", 0.6667, 0.3333, 0.2237], ["Ga", 0.8333, 0.6667, 0.2237], ["Ga", 0.8333, 0.1667, 0.2237], ["N", 0.1667, 0.6667, 0.2375], ["N", 0.3333, 1.0, 0.2375], ["N", 0.1667, 0.1667, 0.2375], ["N", 0.3333, 0.5, 0.2375], ["N", 0.5, 0.8333, 0.2375], ["N", 0.5, 0.3333, 0.2375], ["N", 0.6667, 0.6667, 0.2375], ["N", 0.8333, 1.0, 0.2375], ["N", 0.6667, 0.1667, 0.2375], ["N", 0.8333, 0.5, 0.2375], ["N", 0.0, 0.8333, 0.2375], ["N", 1.0, 0.3333, 0.2375], ["H", 0.3333, 1.0, 0.2595], ["H", 0.1667, 0.1667, 0.2595], ["H", 0.3333, 0.5, 0.2595], ["H", 0.5, 0.8333, 0.2595], ["H", 0.6667, 0.6667, 0.2595], ["H", 0.6667, 0.1667, 0.2595], ["H", 0.8333, 0.5, 0.2595], ["H", 0.0, 0.8333, 0.2595], ["H", 1.0, 0.3333, 0.2595], ["O", 0.1588, 0.808, 0.9623], ["O", 0.5784, 0.592, 0.826], ["Sm", 0.2131, 0.0003, 0.9382], ["Ga", 0.0824, 0.6454, 0.7224], ["Sm", 0.9752, 0.8432, 0.6674], ["Sm", 0.8596, 0.4817, 0.6721], ["O", 0.4842, 0.0179, 0.7053], ["O", 0.369, 0.9171, 0.7686], ["Sm", 0.552, 0.4344, 0.8658], ["Sm", 0.2776, 0.0029, 0.7265], ["Sm", 0.6975, 0.9823, 0.6809], ["O", 0.2617, 0.3906, 0.7015], ["O", 0.5802, 0.6076, 0.892], ["O", 0.9956, 0.0597, 0.801], ["O", 0.0235, 0.0286, 0.6431], ["O", 0.4529, 0.0764, 0.9677], ["O", 0.6353, 0.1633, 0.9135], ["O", 0.4551, 0.4737, 0.6445], ["O", 0.6887, 0.874, 0.8143], ["Sm", 0.8974, 0.5676, 0.8669], ["Sm", 0.5878, 0.1634, 0.7485], ["O", 0.4127, 0.2661, 0.8242], ["O", 0.6946, 0.3454, 0.6415], ["Ga", 0.5521, 0.2107, 0.8248], ["Sm", 0.4758, 0.879, 0.8115], ["Sm", 0.349, 0.8489, 0.6664], ["O", 0.2803, 0.3536, 0.7782], ["O", 0.388, 0.2649, 0.8935], ["O", 0.1085, 0.0055, 0.7007], ["O", 0.0179, 0.9866, 0.9608], ["O", 0.6976, 0.9288, 0.8999], ["O", 0.6981, 0.3774, 0.8393], ["Sm", 0.2373, 0.5813, 0.8608], ["Sm", 0.5177, 0.6785, 0.9312], ["Sm", 0.8781, 0.3546, 0.9258], ["O", 0.5439, 0.0183, 0.6448], ["O", 0.1459, 0.934, 0.8233], ["O", 0.1542, 0.8232, 0.6451], ["Sm", 0.2025, 0.4953, 0.6673], ["Ga", 0.608, 0.6929, 0.7896], ["O", 0.6816, 0.8568, 0.9602], ["O", 0.8443, 0.1602, 0.96], ["O", 0.023, 0.4978, 0.9597], ["O", 0.5072, 0.7769, 0.6921], ["O", 0.774, 0.7884, 0.7679], ["Sm", 0.4506, 0.8107, 0.7376], ["Sm", 0.6104, 0.0256, 0.9494], ["O", 0.6528, 0.9981, 0.7495], ["O", 0.4376, 0.8383, 0.9269], ["Sm", 0.5551, 0.3245, 0.9337], ["O", 0.2909, 0.4472, 0.833], ["O", 0.2723, 0.9236, 0.8968], ["O", 0.3446, 0.6805, 0.6411], ["Sm", 0.8467, 0.4181, 0.8012], ["Sm", 0.4984, 0.9679, 0.8862], ["O", 0.1396, 0.314, 0.6414], ["Sm", 0.6039, 0.6452, 0.6725], ["O", 0.2511, 0.7823, 0.7111], ["O", 0.0115, 0.2565, 0.9138], ["O", 0.2634, 0.7013, 0.8161], ["Sm", 0.7655, 0.5855, 0.7474], ["Sm", 0.9013, 0.0301, 0.9258], ["Sm", 0.9353, 0.3278, 0.7324], ["O", 0.02, 0.5013, 0.8341], ["Sm", 0.2041, 0.6678, 0.9329], ["O", 0.1067, 0.0657, 0.9028], ["O", 0.7737, 0.3848, 0.7528], ["O", 0.9597, 0.3141, 0.783], ["Sm", 0.8216, 0.0806, 0.7849], ["Sm", 0.2171, 0.1252, 0.7915], ["O", 0.1034, 0.5849, 0.758], ["O", 0.6152, 0.5169, 0.7103], ["O", 0.9404, 0.6764, 0.7109], ["O", 0.4503, 0.0476, 0.8441], ["Sm", 0.4071, 0.3791, 0.7339], ["O", 0.7568, 0.2561, 0.698], ["O", 0.3294, 0.6096, 0.9632], ["O", 0.8606, 0.7504, 0.8573], ["O", 0.806, 0.6431, 0.6463], ["O", 0.9064, 0.6446, 0.7921], ["O", 0.8003, 0.8551, 0.6954], ["O", 0.296, 0.5339, 0.9057], ["Sm", 0.1838, 0.4831, 0.7935], ["O", 0.3549, 0.1499, 0.6429], ["O", 0.0469, 0.5575, 0.8965], ["O", 0.3896, 0.2146, 0.702], ["O", 0.561, 0.5066, 0.774], ["Sm", 0.24, 0.0532, 0.8661], ["O", 0.3962, 0.1851, 0.7583], ["Sm", 0.5396, 0.1987, 0.6724], ["Sm", 0.2311, 0.3168, 0.9189], ["Sm", 0.2196, 0.2008, 0.6702], ["O", 0.1073, 0.9305, 0.7614], ["O", 0.724, 0.4437, 0.8989], ["Sm", 0.9347, 0.9401, 0.7342], ["O", 0.0453, 0.4943, 0.6996], ["O", 0.534, 0.5042, 0.9577], ["O", 0.9378, 0.1327, 0.7384], ["O", 0.6478, 0.1642, 0.7979], ["O", 0.0161, 0.4964, 0.6422], ["O", 0.4598, 0.7869, 0.8576], ["O", 0.7214, 0.3439, 0.9623], ["Ga", 0.4255, 0.4337, 0.807], ["Sm", 0.1483, 0.7759, 0.7893], ["O", 0.4473, 0.6897, 0.7778], ["Sm", 0.9068, 0.8343, 0.8125], ["Sm", 0.6689, 0.7855, 0.8628], ["O", 0.6896, 0.8503, 0.6436], ["O", 0.3152, 0.2205, 0.9582]]}, "definitions": "The barrier for holes is the channel's valence edge less the insulator's, and that for electrons is the insulator's conduction edge less the channel's. By our own rule, the glass's valence edge passes over one filled level for every 20 anions, which in oxides usually puts it 0.2 to 0.7 eV under the highest, and with nitrogen can put it further. Its conduction edge passes over up to as many empty levels that are spread over fewer than ten atoms.", "run_times": ["r²SCAN and HSE06 on the channel's crystal in our DFT code (4 atoms): 11 s on 16 vCPUs (Intel Xeon).", "melt, quench and vibrations of the glass with PET-MAD, 6 runs (100 atoms): 1,388 to 3,920 s each on 4 vCPUs (AMD EPYC).", "r²SCAN relaxation of the glass in our DFT code, 6 runs (100 atoms): 283 to 720 s each on 16 vCPUs (Intel Xeon).", "levels of the glass in our DFT code, once with HSE06 and twice with dielectric-dependent PBE0, 6 runs (100 atoms): 407 to 651 s each on 16 vCPUs (Intel Xeon).", "melt and quench of the insulator on the channel with PET-MAD, 10 runs (277 atoms): 1,050 to 1,613 s each on 16 vCPUs (AMD EPYC).", "r²SCAN relaxation of the stack in our DFT code, 10 runs (367 atoms): 584 to 917 s each on 16 vCPUs (Intel Xeon)."]}